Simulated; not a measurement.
{"formula": "MgTiNiPt", "space_group": "F-43m", "property": "plasma frequency and Fermi velocity", "method": {"name": "r²SCAN", "program": "The DFT code and BoltzTraP2 26.3.1", "known_error": "In our tests on 28 metals, its plasma frequencies missed the measured ones by 13% in the median and were mostly too high, most of all in the magnets Fe and FeSn, at 1.7 and 2.6 times the measured."}, "notes": ["BoltzTraP2 interpolated the bands from 213 irreducible k-points. The sums over the Fermi surface are at 300 K, without spin–orbit coupling, averaged over magnetic domains. The plasma frequency is Drude's, unscreened. All electrons are taken to have one mean free path λ, which isn't calculated. Correlations that make electrons heavier are left out.", "These are the figures of the magnetic order that is given, and can change much with that order."], "caution": "The crystal's structure or ground state is in some doubt; see the notes after the results.", "values": {"plasma_frequency_eV": 1.68, "rms_fermi_velocity_1e5_m_per_s": 2.34, "resistivity_times_mean_free_path_1e-16_ohm_m2": 42.8}, "structure": {"cell": {"a": 6.151}, "sites": [["Mg", "4a", 0, 0, 0], ["Ti", "4b", 0.5, 0.5, 0.5], ["Ni", "4c", 0.25, 0.25, 0.25], ["Pt", "4d", 0.75, 0.75, 0.75]], "relaxed_in": "r²SCAN", "starting_structure": "a calculated one from the Alexandria database"}, "ground_state": {"method": "r²SCAN", "program": "dft", "energy_above_hull_meV_per_atom": 71, "magnetic_order": "antiferromagnetic"}, "notes_on_the_results": {"notes": ["On their own k-mesh, these sums have 0.29 states per eV and atom at the Fermi level.", "The remaining notes are on the crystal's structure and ground state.", "Only some starts reach its moments, and DFT often gives such a metal moments that the real one lacks, so this one's may not be real."]}, "run_times": {"this_property": ["r²SCAN single point with band energies, 3 runs (8 atoms, 864 k-points, spin-polarised): from 14 s (bands at 88 k-points) to 28 s (bands at 320 k-points) on 16 vCPUs (AMD EPYC), summing to 61 s.", "BoltzTraP2, band interpolation and Boltzmann transport, 2 runs (8 atoms, 8 bands): 4 s (88 irreducible k-points) and 4 s (213 irreducible k-points) on 4 vCPUs (AMD EPYC).", "Together these used 17 vCPU-minutes."]}}